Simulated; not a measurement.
{"formula": "ScAu4Al3", "space_group": "R-3m", "property": "Mössbauer parameters", "of": {"nucleus": "197Au"}, "method": {"name": "r²SCAN", "program": "dft", "known_error": "Those of linear gold(I) were 11 to 38% too small, and those of square-planar gold(III) up to 1.9 mm/s off, most of all where the measured one is near zero."}, "notes": ["Spin–orbit coupling is left out, which can move the gradients at and beside Au. In our tests it moved some heavy elements' by next to nothing, and Bi's in Bi₂Se₃ by over half.", "The line was fitted to shifts from −1.47 to +2.45 mm/s, so one outside that range may be further off."], "caution": "Some of these results are doubtful; see the notes after them.", "structure": {"cell": {"a": 4.422, "c": 24.195}, "sites": [["Sc", "3a", 0, 0, 0], ["Au", "6c", 0, 0, 0.1294], ["Au", "6c", 0, 0, 0.39], ["Al", "3b", 0, 0, 0.5], ["Al", "6c", 0, 0, 0.2539]], "relaxed_in": "r²SCAN", "starting_structure": "a calculated one from the Alexandria database"}, "values": {"sites": {"Au1": {"isomer_shift_mm_per_s": null, "quadrupole_splitting_mm_per_s": -0.36, "Vzz_1e21_V_per_m2": -3.42, "asymmetry": 0, "Vzz_axis": "along c (towards a neighbouring Al)"}, "Au2": {"isomer_shift_mm_per_s": null, "quadrupole_splitting_mm_per_s": 1.67, "Vzz_1e21_V_per_m2": 15.8, "asymmetry": 0, "Vzz_axis": "along c (towards a neighbouring Al)"}}}, "ground_state": {"method": "r²SCAN", "program": "dft", "energy_above_hull_meV_per_atom": 103, "magnetic_order": "none"}, "notes_on_the_results": {"notes": ["The parameters are for atoms at rest. Velocities are for the γ ray of 77.3 keV. The splitting has the sign of eQVzz, for the ground level's tabulated quadrupole moment Q of +547 mb (Stone, IAEA, INDC(NDS)-0833, 2021). A site's number counts its element's sites in the structure's order.", "At Au1 the isomer shift comes out as +2.38 mm/s.", "At Au1, a coarser mesh of k-points changes the quadrupole splitting by 0.02 mm/s.", "At Au2 the isomer shift comes out as +5.60 mm/s.", "By Löwdin's projections in the DFT code, Au1's d orbitals hold 9.62 electrons, and dxy + dx²−y² − (dxz + dyz)/2 − dz² is −0.03, with z along the axis of Vzz; Au2's d orbitals hold 9.57 electrons, and dxy + dx²−y² − (dxz + dyz)/2 − dz² is −0.02, with z along the axis of Vzz. These counts move charge from anions to cations, so they compare only between sites with like neighbours, and to about 0.03 electron. A positive imbalance makes Vzz more positive, but uneven p orbitals, which aren't counted, often outweigh it.", "The isomer shift is against a source in Pt, from the density at the nucleus by a straight line that is fitted to the measured shifts of 12 sites. It misses those by nearly a fifth of their range, so the shift isn't given as a value."]}, "run_times": {"this_property": ["r²SCAN single point with electric field gradients (8 atoms, 3,200 k-points): 84 s on 4 vCPUs (Intel Xeon).", "r²SCAN single point with electric field gradients on a coarser k-mesh as a check (8 atoms, 1,728 k-points): 14 s on 4 vCPUs (AMD EPYC).", "r²SCAN single point (8 atoms, 722 k-points): 21 s on 4 vCPUs (Intel Xeon).", "Together these used 7.9 vCPU-minutes."]}}